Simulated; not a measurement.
{"material": "amorphous La₀.₉Sr₀.₁O₁.₄₅ on GaN", "family": "amorphous insulators on GaN and silicon carbide", "design": {"channel": "GaN", "host": "La", "guest": "Sr", "share": 0.1, "nitrogen": 0}, "what": "one cell of amorphous La₀.₉Sr₀.₁O₁.₄₅", "formula": "La34Sr4O55", "method": "Quenched from the melt with the learned potential PET-MAD, which also gave the vibrations, and relaxed with its cell in r²SCAN (our DFT code). The gap with vibrations is from one snapshot, so its difference from the gap at rest is noisy. A gap is at Γ. It passes over one filled level for every 20 anions, and up to as many empty ones that are spread over fewer than ten atoms. The optical permittivity is from r²SCAN in VASP.", "check_against_measurements": {"summary": "Barriers for holes were compared with 18 photoemission values from three groups, mostly of simple oxides on GaN. A change of insulator within one group's values was 0.63 eV off, against 1.03 eV for predicting no change, but among the metal oxides alone it was hardly better than predicting no change. Barriers for electrons failed the same check (1.6 eV off, no better than no change), and oxynitrides, the interface's own dipole and the other properties are unchecked.", "properties": {"barrier for holes": {"bar": "missed, with an error in a change of 0.63 eV, where 0.5 was allowed and predicting no change gives 1.03", "least_change_taken_as_resolved": "0.65 eV"}}, "failed": {"barrier for electrons": "an error in a change of 1.63 eV, against a bar of 0.50 and 1.60 for predicting no change"}}, "known_limit": "Against 12 measured cases on GaN and SiC, ten of this method's conduction edges were within about 0.8 eV, as often high as low. MgO's was about 3 eV too low, and that of an oxide of Al and Ti 1.5 eV too high. So a change in the barrier for electrons between insulators was no better than predicting none.", "caveats": ["By our own rule, a cell is partly crystallised if its cations' strongest Bragg peak is over half a perfect crystal's. Glassy ones have 0.15 to 0.4 of it, and some lie between.", "The hybrid's gaps of these glasses can miss those of real films by about 2 eV either way. Silica's is 9.9 eV against a measured 8.9 (Afanas'ev and Stesmans, 2000), and MgO's barriers on GaN are 2.3 eV for holes and 0.1 for electrons, against a measured 1.2 and 2.8 (Supardan and colleagues, 2019)."], "quench_ps": 13.8, "partly_crystallised": false, "density_g_cm3": 5.966, "optical_permittivity_zz": 4.134, "gap_ev": {"r2scan": 3.811, "hse06": 4.784, "dielectric_dependent_pbe0": 5.449, "dielectric_dependent_pbe0_with_vibrations": 5.139}, "cations": {"La": {"anions_around": 6.176, "median_bond_angstrom": 2.448}, "Sr": {"anions_around": 6.25, "median_bond_angstrom": 2.634}}, "largest_force_left_ev_angstrom": 0.329, "structure_from_learned_potential": {"lattice_angstrom": [[11.794, 0.0, 0.0], [0.0, 11.794, 0.0], [0.0, 0.0, 11.794]], "sites_fractional": [["O", 0.838, 0.7496, 0.1813], ["O", 0.4724, 0.8694, 0.2735], ["Sr", 0.4824, 0.7011, 0.4009], ["La", 0.6851, 0.5787, 0.5451], ["O", 0.2445, 0.6652, 0.0864], ["La", 0.0055, 0.007, 0.2263], ["La", 0.3337, 0.3678, 0.5764], ["La", 0.6776, 0.856, 0.246], ["O", 0.4236, 0.13, 0.9429], ["O", 0.9816, 0.1385, 0.6876], ["O", 0.2034, 0.0651, 0.8301], ["O", 0.7478, 0.0847, 0.6205], ["O", 0.0114, 0.725, 0.9888], ["La", 0.0179, 0.3473, 0.0832], ["La", 0.5518, 0.9688, 0.952], ["O", 0.9269, 0.267, 0.9155], ["O", 0.1303, 0.9632, 0.071], ["O", 0.1416, 0.3647, 0.4871], ["O", 0.0617, 0.8291, 0.2938], ["La", 0.5424, 0.2735, 0.0347], ["La", 0.1998, 0.9123, 0.4162], ["O", 0.2665, 0.9354, 0.6061], ["O", 0.584, 0.6647, 0.2263], ["Sr", 0.6417, 0.8996, 0.6171], ["O", 0.3745, 0.2556, 0.4209], ["O", 0.5967, 0.0775, 0.1283], ["O", 0.2062, 0.3552, 0.7357], ["La", 0.9004, 0.7718, 0.4205], ["O", 0.169, 0.4268, 0.9768], ["O", 0.4302, 0.2495, 0.7053], ["La", 0.0293, 0.6593, 0.1694], ["O", 0.4823, 0.8858, 0.7713], ["O", 0.8562, 0.6716, 0.5841], ["O", 0.5426, 0.709, 0.6045], ["O", 0.5106, 0.0486, 0.5589], ["La", 0.3026, 0.4639, 0.124], ["La", 0.7515, 0.1656, 0.2173], ["O", 0.4034, 0.3841, 0.946], ["O", 0.2759, 0.0527, 0.2912], ["O", 0.1637, 0.7421, 0.7668], ["La", 0.3498, 0.739, 0.6567], ["La", 0.8005, 0.1299, 0.8025], ["O", 0.6351, 0.2067, 0.3807], ["O", 0.6289, 0.5079, 0.9639], ["La", 0.9541, 0.6976, 0.7472], ["La", 0.1984, 0.5638, 0.4176], ["La", 0.0885, 0.9657, 0.6917], ["O", 0.3748, 0.5291, 0.3148], ["O", 0.7201, 0.9589, 0.8516], ["La", 0.2074, 0.5396, 0.816], ["La", 0.3066, 0.0573, 0.1012], ["La", 0.8411, 0.8408, 0.9849], ["O", 0.0055, 0.5991, 0.373], ["La", 0.6011, 0.6846, 0.8451], ["La", 0.9077, 0.4214, 0.359], ["La", 0.0311, 0.0887, 0.9453], ["O", 0.9358, 0.2469, 0.2495], ["O", 0.0015, 0.5094, 0.7634], ["La", 0.6079, 0.2194, 0.5789], ["O", 0.9967, 0.9024, 0.5321], ["La", 0.5236, 0.4226, 0.788], ["La", 0.4303, 0.7425, 0.1301], ["Sr", 0.4722, 0.0723, 0.3552], ["La", 0.5292, 0.3781, 0.3327], ["La", 0.3866, 0.048, 0.7146], ["La", 0.8993, 0.1086, 0.4918], ["La", 0.2676, 0.2566, 0.8909], ["O", 0.1604, 0.1958, 0.0698], ["O", 0.6946, 0.791, 0.4262], ["O", 0.5384, 0.4157, 0.5434], ["O", 0.412, 0.6055, 0.8112], ["La", 0.7139, 0.5517, 0.1478], ["O", 0.0767, 0.095, 0.4012], ["O", 0.146, 0.4253, 0.2347], ["La", 0.1956, 0.2416, 0.3323], ["O", 0.6755, 0.5302, 0.7306], ["O", 0.8786, 0.3108, 0.5233], ["O", 0.908, 0.4988, 0.1467], ["O", 0.4093, 0.2946, 0.1771], ["La", 0.1818, 0.8142, 0.9548], ["O", 0.663, 0.3457, 0.1716], ["O", 0.287, 0.7403, 0.4539], ["O", 0.3675, 0.8876, 0.0192], ["O", 0.6702, 0.2764, 0.8105], ["Sr", 0.8094, 0.4518, 0.864], ["O", 0.7997, 0.6881, 0.8643], ["O", 0.9814, 0.917, 0.8498], ["La", 0.0242, 0.3382, 0.6556], ["O", 0.2659, 0.556, 0.6096], ["O", 0.7259, 0.495, 0.3593], ["O", 0.6116, 0.7942, 0.0255], ["O", 0.883, 0.0328, 0.0706], ["O", 0.8273, 0.9988, 0.325]]}, "structure_after_r2scan": {"lattice_angstrom": [[11.198, 0.148, -0.031], [0.148, 12.197, -0.37], [-0.031, -0.37, 12.145]], "sites_fractional": [["O", 0.8955, 0.8121, 0.167], ["O", 0.4516, 0.889, 0.269], ["Sr", 0.5521, 0.6773, 0.3927], ["La", 0.7012, 0.5142, 0.5781], ["O", 0.2539, 0.6429, 0.1611], ["La", 0.0253, 0.9654, 0.2429], ["La", 0.3034, 0.3796, 0.5787], ["La", 0.6904, 0.8703, 0.2242], ["O", 0.4244, 0.126, 0.9439], ["O", 0.9598, 0.1529, 0.6817], ["O", 0.1952, 0.047, 0.8176], ["O", 0.718, 0.0895, 0.6158], ["O", 0.057, 0.7179, 0.9625], ["La", 0.0015, 0.3372, 0.0932], ["La", 0.5745, 0.982, 0.957], ["O", 0.9178, 0.2928, 0.8897], ["O", 0.1035, 0.966, 0.05], ["O", 0.1034, 0.3471, 0.5145], ["O", 0.1144, 0.822, 0.341], ["La", 0.5451, 0.2707, 0.0327], ["La", 0.2917, 0.9165, 0.4159], ["O", 0.2547, 0.8964, 0.6135], ["O", 0.5933, 0.69, 0.1952], ["Sr", 0.6599, 0.8963, 0.5791], ["O", 0.3639, 0.2533, 0.4299], ["O", 0.6119, 0.0532, 0.147], ["O", 0.2096, 0.3899, 0.7541], ["La", 0.9163, 0.7537, 0.4163], ["O", 0.125, 0.4756, 0.0281], ["O", 0.3648, 0.2036, 0.6821], ["La", 0.0376, 0.6445, 0.1336], ["O", 0.5402, 0.8991, 0.7684], ["O", 0.8909, 0.6059, 0.5397], ["O", 0.578, 0.6929, 0.6114], ["O", 0.4664, 0.0132, 0.5273], ["La", 0.2941, 0.4253, 0.1409], ["La", 0.7704, 0.1673, 0.2222], ["O", 0.3817, 0.3756, 0.962], ["O", 0.2365, 0.0534, 0.2691], ["O", 0.1732, 0.7103, 0.7512], ["La", 0.3456, 0.7037, 0.635], ["La", 0.7757, 0.1652, 0.7903], ["O", 0.6434, 0.1974, 0.3976], ["O", 0.6229, 0.452, 0.9901], ["La", 0.9646, 0.7001, 0.7072], ["La", 0.2305, 0.6152, 0.3619], ["La", 0.0597, 0.9839, 0.6445], ["O", 0.4041, 0.5065, 0.2974], ["O", 0.7809, 0.0321, 0.9239], ["La", 0.1862, 0.5538, 0.8646], ["La", 0.2868, 0.071, 0.0836], ["La", 0.8676, 0.8408, 0.965], ["O", 0.0173, 0.5965, 0.327], ["La", 0.6001, 0.7137, 0.812], ["La", 0.9485, 0.44, 0.4128], ["La", 0.0035, 0.0923, 0.9389], ["O", 0.9255, 0.2596, 0.3395], ["O", 0.9977, 0.5238, 0.7797], ["La", 0.5475, 0.1961, 0.5766], ["O", 0.9252, 0.8499, 0.5842], ["La", 0.5143, 0.435, 0.8169], ["La", 0.4146, 0.7608, 0.131], ["Sr", 0.4734, 0.097, 0.3055], ["La", 0.5292, 0.3641, 0.3516], ["La", 0.382, 0.0133, 0.7081], ["La", 0.8647, 0.152, 0.4874], ["La", 0.2722, 0.2402, 0.8574], ["O", 0.1604, 0.2121, 0.0178], ["O", 0.7153, 0.8043, 0.3974], ["O", 0.5249, 0.3973, 0.575], ["O", 0.4111, 0.6134, 0.8124], ["La", 0.6895, 0.5202, 0.1656], ["O", 0.065, 0.0667, 0.458], ["O", 0.1338, 0.3727, 0.248], ["La", 0.1601, 0.2184, 0.3633], ["O", 0.675, 0.5271, 0.7673], ["O", 0.8432, 0.3542, 0.5686], ["O", 0.8814, 0.5105, 0.1031], ["O", 0.4082, 0.2545, 0.1771], ["La", 0.1843, 0.8525, 0.8951], ["O", 0.6578, 0.3317, 0.189], ["O", 0.3542, 0.7417, 0.443], ["O", 0.3678, 0.8947, 0.0044], ["O", 0.6014, 0.2544, 0.8023], ["Sr", 0.83, 0.4999, 0.9018], ["O", 0.8086, 0.7142, 0.8336], ["O", 0.9964, 0.9062, 0.8242], ["La", 0.0035, 0.3465, 0.6962], ["O", 0.2617, 0.5606, 0.542], ["O", 0.6811, 0.5039, 0.3761], ["O", 0.6527, 0.8196, 0.0057], ["O", 0.9401, 0.1485, 0.1151], ["O", 0.8359, 0.012, 0.3138]]}, "run_times": ["r²SCAN and HSE06 on the channel's crystal in our DFT code (4 atoms): 11 s on 16 vCPUs (Intel Xeon).", "melt, quench and vibrations of the glass with PET-MAD, 6 runs (93 atoms): 1,514 to 1,642 s each on 4 vCPUs (AMD EPYC).", "r²SCAN relaxation of the glass in our DFT code, 6 runs (93 atoms): 165 to 1,077 s each on 16 vCPUs (AMD EPYC, Intel Xeon).", "levels of the glass in our DFT code, once with HSE06 and twice with dielectric-dependent PBE0, 6 runs (93 atoms): 235 to 712 s each on 16 vCPUs (AMD EPYC, Intel Xeon).", "melt and quench of the insulator on the channel with PET-MAD, 10 runs (275 atoms): 973 to 1,968 s each on 16 vCPUs (AMD EPYC).", "r²SCAN relaxation of the stack in our DFT code, 10 runs (365 atoms): 552 to 1,121 s each on 16 vCPUs (AMD EPYC, Intel Xeon)."]}